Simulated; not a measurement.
{"formula": "SrAg2Zn", "space_group": "Pnma", "property": "Bader charges", "method": {"name": "r²SCAN, with Bader's analysis of the density", "program": "our DFT code", "known_error": "In our tests on over 100 crystals, our DFT code's and VASP's mean charges of an element differed by 0.01 e in the median, and by about 0.3 e at most, in perchlorates, where our DFT code's match a calculation with all the electrons."}, "notes": ["A Bader charge is not an oxidation state: in a salt it's usually smaller, and in an alloy it also counts how the atoms share the space.", "Our own script averages the atoms' charges, and gives any maximum of the density on a bond between two like atoms of a non-metal or metalloid to those atoms.", "Electrons between the atoms, as in an electride, count as an atom's unless the density has a maximum there."], "structure": {"cell": {"a": 8.189, "b": 7.379, "c": 5.92}, "sites": [["Sr", "4c", 0.0358, 0.25, 0.1302], ["Ag", "8d", 0.1706, 0.0593, 0.5947], ["Zn", "4c", 0.3758, 0.25, 0.8629]], "relaxed_in": "r²SCAN", "starting_structure": "a calculated one from the Alexandria database"}, "values": {"mean_charges_e": {"Sr": 1.36, "Ag": -0.63, "Zn": -0.1}, "mean_basin_volumes_Å3": {"Sr": 19.7, "Ag": 25.7, "Zn": 18.2}}, "ground_state": {"method": "r²SCAN", "program": "our DFT code", "energy_above_hull_meV_per_atom": 30, "magnetic_order": "none"}, "run_times": {"this_property": ["Our DFT code, r²SCAN single point with Bader charges (16 atoms, 240 k-points): 19 s on 16 vCPUs (AMD EPYC)."]}}